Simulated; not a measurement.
{"formula": "Ba3Au4Ga2", "space_group": "C2/m", "property": "orbital make-up of the electronic states", "method": {"name": "r²SCAN, with Löwdin's projections of the states", "program": "our DFT code", "known_error": "In our tests on 61 crystals, our DFT code and VASP agreed within 0.05 eV on a centre and 1 point on a share nine times in ten, but another choice of orbitals often changes a share by 10 to 60% of itself, and typically moves a centre by 0.1 eV, or by 0.3 for an early metal's d and 0.7 for a metal's p."}, "notes": ["Our DFT code projects the states on free atoms' orbitals, made orthogonal by Löwdin's method, and our own script averages over energy, so counts and shares are approximate.", "A shell's centre is the mean energy of the middle 80% of its filled states, over all its element's atoms, and its marks are the means around their 10% and 90% points. Its count includes its share of the bonds, so a formally empty shell has one too.", "Energies are from the Fermi level, and states are counted down to −12 eV, or −17 for Ba 5p, Ga 4s and Ga 4p. A shell may have gaps between its marks, so its centre is a mean and needn't be a level. Weight in a distant band can pull a mark far out, and the centre too.", "Densities of states are of both spins, and are converged to about 5%, except beside narrow peaks and in dips. Those at the Fermi level are averaged over about 0.1 eV, so beside a steep edge they take in its tail.", "The rest of the states lies in shells that aren't named, such as most elements' outer s, or in no orbital, as between the atoms. Most metals' empty p shells aren't projected on, so their neighbours' counts and shares take in part of that weight.", "The empty d shell of Ba is projected on for the shares, and not for the counts.", "The d shell of Ba is wide enough to take in part of the neighbours' states, so its weight at the Fermi level can be too high.", "These states are calculated without spin–orbit coupling, which would split Au 5d and Ba 5p."], "values": {"filled_shells": {"Ba 5p": {"electrons_per_atom": 6.0, "centre_eV": -13.83, "lower_mark_eV": -14.0, "upper_mark_eV": -13.5}, "Au 5d": {"electrons_per_atom": 9.7, "centre_eV": -4.6, "lower_mark_eV": -5.4, "upper_mark_eV": -3.7}, "Ga 4s": {"electrons_per_atom": 1.6, "centre_eV": -6.13, "lower_mark_eV": -7.7, "upper_mark_eV": -1.8}, "Ga 4p": {"electrons_per_atom": 2.7, "centre_eV": -2.23, "lower_mark_eV": -6.6, "upper_mark_eV": -0.2}}, "states_at_the_fermi_level_per_eV_per_atom": 0.61, "mean_states_per_eV_per_atom_in_ranges_from_the_fermi_level": {"−1.5 to 0 eV": 0.4, "−0.3 to 0 eV": 0.65, "0 to 0.3 eV": 0.62, "0 to 1.5 eV": 0.68}, "shares_at_the_fermi_level_percent": {"Ga 4p": 43, "Ba 5d": 32, "Au 5d": 5, "Ga 4s": 2, "the rest": 18}, "states_at_the_fermi_level_per_eV_per_atom_of_its_element": {"Ba 5d": 0.58, "Au 5d": 0.074, "Ga 4s": 0.054, "Ga 4p": 1.16}}, "structure": {"cell": {"a": 12.263, "b": 4.646, "c": 9.192, "beta": 103.12}, "sites": [["Ba", "2a", 0, 0, 0], ["Ba", "4i", 0.3363, 0, 0.3256], ["Au", "4i", 0.0638, 0, 0.3845], ["Au", "4i", 0.2865, 0, 0.9308], ["Ga", "4i", 0.3867, 0, 0.7097]], "relaxed_in": "r²SCAN", "starting_structure": "a calculated one from the Alexandria database"}, "ground_state": {"method": "r²SCAN", "program": "our DFT code", "energy_above_hull_meV_per_atom": 51, "magnetic_order": "none"}, "notes_on_the_results": {"notes": ["Within 1.5 eV of the Fermi level the density of states, per eV and atom and averaged over about 0.1 eV, is highest (0.87) at +1.35 eV. Within 1.5 eV of the Fermi level it is lowest (0.19) at −1.15 eV."]}, "run_times": {"this_property": ["Our DFT code, r²SCAN single point with density of states, 2 runs (9 atoms, 256 k-points, 1,800-point k-mesh for the density of states): 53 to 62 s each on 16 vCPUs (AMD EPYC).", "Of these, the runs added for the analysis of the shells (methods run: r²SCAN) used 14 vCPU-minutes.", "Of these, the runs added for the analysis of the Fermi level (methods run: r²SCAN) used 17 vCPU-minutes.", "A calculation may also rest on runs that weren't added for it."]}}